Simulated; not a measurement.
{"formula": "AgSe3I", "space_group": "Pmna", "property": "spin–orbit splittings at the band edges", "method": {"name": "r²SCAN with spin–orbit coupling", "program": "dft", "known_error": "In our tests on 11 semiconductors with no atom heavier than tellurium, r²SCAN's split-off energies were typically 5% under the measured ones (in Carrier and Wei, arXiv:cond-mat/0403409), while its gaps are usually too narrow, and its spin splittings have had only one test against measurement (Sakano et al., arXiv:1205.3005)."}, "notes": ["The bands, and so the gap, were made self-consistent with spin–orbit coupling, with no atom moved.", "The crystal has an inversion, which with time reversal keeps every level twofold, so no band's spins are split.", "Coordinates of k are in the reciprocal axes of the conventional cell.", "The remaining notes are on the crystal's structure and ground state.", "r²SCAN+rVV10 puts Cu's and Ag's filled d levels too high, so such a compound's gap is typically 0.6 to 1.1 eV too narrow, and can close."], "values": {"r²SCAN_gap_without_the_coupling_eV": 1.57, "r²SCAN_gap_with_the_coupling_eV": 1.52, "valence_top_at": "near k = (0.42, 0.5, 0)", "conduction_bottom_at": "near k = (0.42, 0.5, 0)", "valence_spin_splitting_meV": 0, "valence_spin_splitting_coefficient_α_eV_Å": 0, "conduction_spin_splitting_meV": 0, "conduction_spin_splitting_coefficient_α_eV_Å": 0}, "structure": {"cell": {"a": 14.941, "b": 4.618, "c": 8.26}, "sites": [["Ag", "4g", 0.25, 0.3061, 0.25], ["Se", "4h", 0, 0.3992, 0.2376], ["Se", "8i", 0.1194, 0.3698, 0.6263], ["I", "4e", 0.162, 0, 0]], "relaxed_in": "r²SCAN+rVV10", "starting_structure": "a calculated one from the Materials Project"}, "ground_state": {"method": "r²SCAN+rVV10", "program": "dft", "energy_above_hull_meV_per_atom": 0, "magnetic_order": "none"}, "notes_on_the_results": {"notes": ["Without the coupling, neither edge is a threefold level that lies clear of the other bands, so no split-off energy is given."]}, "run_times": {"this_property": ["r²SCAN single point, 2 runs (20 atoms): 21 s (16 k-points) and 86 s (72 k-points) on 4 vCPUs (Intel Xeon).", "r²SCAN single point with band energies, 4 runs (20 atoms, 16 k-points): from 10 s (bands at 18 k-points) to 79 s (bands at 63 k-points) on 16 vCPUs, summing to 2.5 min.", "r²SCAN single point with band energies, 2 runs (20 atoms, 16 k-points): 22 s (bands at 5 k-points) and 52 s (bands at 12 k-points) on 4 vCPUs (Intel Xeon).", "r²SCAN+SOC single point with band energies (20 atoms, 16 k-points, with a search for the band edges over many further k-points): 37 s on 16 vCPUs (Intel Xeon).", "Together these used 61 vCPU-minutes."]}}